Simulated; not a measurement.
{"material": "AlN with Lu on 8.33% of the cation sites, as a (0001) film at -2% biaxial strain", "wanted": "its permittivity, stiffness and piezoelectric constants", "series": ["AlN with 4 X on cation sites, in a cell of 48 formula units, as a film at -2% strain: the element X changes", "AlN with 4 Lu on cation sites, in a cell of 48 formula units, as a film: the strain changes", "AlN with n Lu on cation sites, in a cell of 48 formula units, as a film at -2% strain: the number n changes"], "method": "Plane-wave PAW DFT in our DFT code, at 0 K, in a neutral periodic cell of 48 formula units, Al44Lu4N48, with a smooth cutoff centred at 570 eV (510 in HSE06). Structures were searched with the learned potential PET-MAD, and relaxed on the forces of r²SCAN+rVV10. The cations are in one fixed quasi-random arrangement. The film is a bulk cell with no surfaces, whose plane is held at this strain from the same composition's stress-free wurtzite phase (positive is tensile). Its height is free. Values in r²SCAN, PBEsol and LDA are each relaxed again in that functional, on its own lattice. Gaps are between the last filled and the first empty level on four k-points that include Γ, after a search for lower electronic states, and HSE06's are on the r²SCAN+rVV10 structures. Optical permittivities and Born charges are by perturbation theory, on k-points that our DFT code refines. The ions' harmonic response, the stiffness and the Berry phases are by finite differences on the k-point (¼, ¼, ¼).", "definitions": "Permittivities are relative and at fixed strain, stiffnesses are at fixed field, and piezoelectric constants are the proper ones. All are those of one domain, with no part from moving walls, hopping defects or a change of phase. Axis 3 is c, from a cation to the anion that it bonds along c, and the tensors are averaged about it. d33f = e33/C33 and e31f = e31 − e33·C13/C33 are a clamped film's, kt² = e33²/(e33² + ε₀·ε33·C33), and the sound speed is the longitudinal one at open circuit. Stiffnesses are the slopes of the stress in the strained state, and C13 is that of σ3. The effective polar frequency is that at which one vibration with all the Born charges' strength would give the ions' part of the permittivity. The shifts are means along axis 3, for a field or a strain along it, and linearity is tested only there. Coordinations are Hoppe's effective ones.", "known_errors": ["Mean errors of r²SCAN+rVV10 against measurements at room temperature, with marks that were set beforehand: undoped wurtzites' stiffness, 5% on 15 values (mark 10%); undoped wurtzites' piezoelectric constants, 17% on 6 values (mark 20%); undoped wurtzites' static permittivity, 8% on 5 values (mark 15%); AlScN's stiffness, 5% on 14 values (mark 10%) and 8% on 6 changes with doping (mark 50%); AlScN's piezoelectric constants e, 10% on 11 values (mark 20%) and 22% on 2 changes with doping (mark 50%); AlScN's piezoelectric constants d, 13% on 7 values (mark 30%); d33 in wurtzite alloys other than AlScN, 57% on 4 values (mark 30%), which misses; their gain in d33, 37% on 6 changes with doping (mark 50%); AlN alloys' coupling, 36% on 7 values (mark 30%) and 65% on 2 changes with doping (mark 50%), which misses; AlN alloys' sound speed, 6% on 5 values (mark 7%) and 20% on 3 changes with doping (mark 50%); AlN alloys' static permittivity, 19% on 8 values (mark 20%); wurtzites' optical permittivity, 12% on 11 values (mark 10%) and 37% on 5 changes with doping (mark 50%), which misses.", "For AlN and its alloys alone, the sizes were off by these amounts: static permittivity −35 to +15% (9 values); constants e −13 to +24% (14 values); constants d −22 to +28% (9 values); coupling −4 to +94% (7 values); stiffness −16 to +14% (19 values); optical permittivity −6 to −3% (3 values).", "Most alloys' measured values are films' or resonators', and laboratories differ by up to about half, so that error may not all be the method's. Strained films, GaN's piezoelectric constants and hosts other than AlN, GaN and ZnO weren't checked against measurements.", "Against denser k-meshes, in three alloys, the semilocal permittivities, stiffnesses and e33 moved by 0.2% at most, and the shears' e by under 2%.", "In 8 polar cells VASP, along our DFT code's patterns of shifts, differed on average by 12.6% in the ions' part of ε33, 1.2% in e33 and 0.3% in C33.", "In 12 nitride alloys, the standard deviation between two or three quasi-random arrangements was 0 to 8% in e33, 1 to 12% in d33f and 0 to 5% in ε33."], "phases": {"wurtzite": {"static_permittivity_33": {"r²SCAN+rVV10": 9.43, "r²SCAN": 9.47, "PBEsol": 10.04, "LDA": 9.79}, "static_permittivity_11": {"r²SCAN+rVV10": 7.93, "r²SCAN": 7.94, "PBEsol": 8.45, "LDA": 8.27}, "optical_permittivity_33": {"r²SCAN+rVV10": 4.6, "r²SCAN": 4.59, "PBEsol": 5.02, "LDA": 4.93}, "optical_permittivity_11": {"r²SCAN+rVV10": 4.39, "r²SCAN": 4.37, "PBEsol": 4.77, "LDA": 4.69}, "e33_C_per_m2": {"r²SCAN+rVV10": 1.28, "r²SCAN": 1.24, "PBEsol": 1.33, "LDA": 1.39}, "e31_C_per_m2": {"r²SCAN+rVV10": -0.73, "r²SCAN": -0.71, "PBEsol": -0.75, "LDA": -0.77}, "e15_C_per_m2": {"r²SCAN+rVV10": -0.46, "r²SCAN": -0.44, "PBEsol": -0.48, "LDA": -0.5}, "d33f_pm_per_V": {"r²SCAN+rVV10": 3.36, "r²SCAN": 3.25, "PBEsol": 3.75, "LDA": 3.74}, "e31f_C_per_m2": {"r²SCAN+rVV10": -1.14, "r²SCAN": -1.1, "PBEsol": -1.2, "LDA": -1.25}, "thickness_coupling_kt2_percent": {"r²SCAN+rVV10": 4.9, "r²SCAN": 4.6, "PBEsol": 5.3, "LDA": 5.7}, "C33_GPa": {"r²SCAN+rVV10": 382, "r²SCAN": 381, "PBEsol": 354, "LDA": 371}, "C11_GPa": {"r²SCAN+rVV10": 399, "r²SCAN": 398, "PBEsol": 370, "LDA": 388}, "C12_GPa": {"r²SCAN+rVV10": 167, "r²SCAN": 164, "PBEsol": 161, "LDA": 169}, "C13_GPa": {"r²SCAN+rVV10": 123, "r²SCAN": 120, "PBEsol": 121, "LDA": 128}, "C44_GPa": {"r²SCAN+rVV10": 102, "r²SCAN": 103, "PBEsol": 92, "LDA": 96}, "sound_speed_along_c_km_per_s": {"r²SCAN+rVV10": 9.77, "r²SCAN": 9.75, "PBEsol": 9.46, "LDA": 9.59}, "gap_eV": {"r²SCAN+rVV10": 4.58, "r²SCAN": 4.6, "PBEsol": 3.87, "LDA": 4.13, "HSE06": 5.36}, "lattice_constants_A": {"r²SCAN+rVV10": [3.093, 5.078], "r²SCAN": [3.097, 5.085], "PBEsol": [3.101, 5.089], "LDA": [3.077, 5.048]}, "what_explains_them_in_r²SCAN+rVV10": {"c_over_a": 1.642, "mean_u": 0.3777, "least_and_most_buckling_of_a_column_A": [0.49, 0.68], "volume_per_cation_site_A3": 21.04, "density_g_per_cm3": 4.208, "by_element": {"Al": {"coordination": 4.0, "bond_A": 1.879, "bader_charge_e": 2.5, "born_charge_11_33_e": [2.55, 2.69], "shift_against_N_pm_per_MV_per_cm": 0.2, "shift_against_N_pm_per_percent_of_strain": 0.73}, "Lu": {"coordination": 4.0, "bond_A": 2.115, "bader_charge_e": 1.91, "born_charge_11_33_e": [2.85, 3.0], "shift_against_N_pm_per_MV_per_cm": 0.26, "shift_against_N_pm_per_percent_of_strain": 2.59}, "N": {"coordination": 3.9, "bond_A": 1.887, "bader_charge_e": -2.45, "born_charge_11_33_e": [-2.58, -2.71]}}, "mean_stress_in_the_plane_GPa": -9.2, "effective_polar_frequency_11_33_per_cm": [680, 613], "ions'_part_of_the_permittivity_33": {"linear": 4.83, "between fields of ±1 MV/cm": 4.83}, "with_the_ions_clamped": {"e33_C_per_m2": -0.56, "C33_GPa": 480}, "ions'_part_of_e33_C_per_m2": {"linear": 1.84, "between strains of ±0.5%": 1.84}}}}, "changes": {"from": "AlN with Lu on 8.33% of the cation sites, as a (0001) film at 0% biaxial strain", "the wurtzite phase's static permittivity along c": {"r²SCAN+rVV10": -0.5, "r²SCAN": -0.48, "PBEsol": -0.56, "LDA": -0.54, "methods_agree_on_the_sign": "yes"}, "the wurtzite phase's e33, in C/m²": {"r²SCAN+rVV10": -0.43, "r²SCAN": -0.41, "PBEsol": -0.45, "LDA": -0.46, "methods_agree_on_the_sign": "yes"}, "the wurtzite phase's d33 with its plane clamped, in pm/V": {"r²SCAN+rVV10": -1.81, "r²SCAN": -1.76, "PBEsol": -2.13, "LDA": -2.1, "methods_agree_on_the_sign": "yes"}, "the wurtzite phase's thickness coupling kt², in %": {"r²SCAN+rVV10": -4.2, "r²SCAN": -4.0, "PBEsol": -4.7, "LDA": -4.9, "methods_agree_on_the_sign": "yes"}, "the wurtzite phase's C33, in GPa": {"r²SCAN+rVV10": 52, "r²SCAN": 51, "PBEsol": 51, "LDA": 54, "methods_agree_on_the_sign": "yes"}}, "r²SCAN+rVV10_structure_of_the_wurtzite_phase": {"cell_A": [[9.28, 0.0, 0.0], [0.0, 10.715, 0.0], [0.0, 0.0, 10.156]], "fractional_positions": {"Al": "0.9987 0.0020 0.0001; 0.1650 0.2505 0.9991; 0.0015 0.1671 0.2500; 0.1595 0.4154 0.2467; 0.9946 0.9994 0.4997; 0.1603 0.2516 0.4992; 0.9997 0.1669 0.7492; 0.1621 0.4175 0.7543; 0.9982 0.5008 0.9996; 0.1642 0.7497 0.0006; 0.0026 0.6673 0.2495; 0.1610 0.9161 0.2451; 0.9938 0.4985 0.5008; 0.1597 0.7533 0.4992; 0.0011 0.6655 0.7497; 0.1620 0.9158 0.7563; 0.3323 0.0002 0.0009; 0.5006 0.2467 0.0063; 0.3299 0.1711 0.2464; 0.5054 0.4095 0.2468; 0.5063 0.2457 0.4938; 0.3308 0.1620 0.7542; 0.3306 0.5020 0.0090; 0.4970 0.7519 0.9951; 0.3291 0.6761 0.2474; 0.5009 0.9201 0.2441; 0.5047 0.7536 0.5065; 0.3279 0.6714 0.7534; 0.5013 0.9168 0.7559; 0.6685 0.0006 0.9992; 0.8337 0.2493 0.9995; 0.6699 0.1639 0.2495; 0.8366 0.4114 0.2506; 0.6738 0.9971 0.4989; 0.8335 0.2485 0.4990; 0.6684 0.1598 0.7477; 0.8384 0.4152 0.7509; 0.6698 0.4977 0.0024; 0.8377 0.7528 0.9960; 0.8382 0.9206 0.2489; 0.6766 0.4979 0.5040; 0.8361 0.7505 0.5063; 0.6710 0.6695 0.7503; 0.8357 0.9174 0.7506", "Lu": "0.3337 0.0001 0.4967; 0.5002 0.4111 0.7537; 0.3313 0.5024 0.4861; 0.6663 0.6697 0.2505", "N": "0.0003 0.0048 0.1858; 0.1643 0.2514 0.1846; 0.9983 0.1638 0.4389; 0.1424 0.4091 0.4293; 0.0003 0.0013 0.6884; 0.1673 0.2506 0.6896; 0.9998 0.1673 0.9364; 0.1659 0.4175 0.9429; 0.9970 0.5018 0.1862; 0.1636 0.7502 0.1857; 0.9978 0.6636 0.4392; 0.1453 0.9114 0.4292; 0.0000 0.4993 0.6888; 0.1633 0.7533 0.6882; 0.0007 0.6656 0.9361; 0.1641 0.9164 0.9434; 0.3301 0.0029 0.1928; 0.5015 0.2435 0.1906; 0.3306 0.1876 0.4297; 0.5239 0.4085 0.4350; 0.3301 0.9952 0.7083; 0.4987 0.2261 0.6783; 0.3331 0.1681 0.9417; 0.4974 0.4160 0.9632; 0.3330 0.5019 0.2025; 0.4825 0.7606 0.1764; 0.3339 0.6932 0.4325; 0.5220 0.9095 0.4286; 0.3165 0.5092 0.6954; 0.4989 0.7507 0.6950; 0.3306 0.6667 0.9405; 0.5013 0.9192 0.9412; 0.6699 0.9997 0.1855; 0.8356 0.2469 0.1877; 0.6715 0.1613 0.4365; 0.8345 0.4134 0.4378; 0.6686 0.9947 0.6877; 0.8323 0.2489 0.6878; 0.6663 0.1673 0.9368; 0.8344 0.4150 0.9375; 0.6715 0.4838 0.1846; 0.8519 0.7606 0.1803; 0.6688 0.6652 0.4612; 0.8348 0.9135 0.4377; 0.6843 0.5064 0.6883; 0.8377 0.7527 0.6929; 0.6676 0.6666 0.9424; 0.8341 0.9190 0.9365"}}, "run_times": ["one phase's search with PET-MAD, and its r²SCAN+rVV10 relaxations in our DFT code (96 atoms): 211 s on 4 vCPUs (AMD EPYC).", "one phase's search with PET-MAD, and its r²SCAN+rVV10 relaxations in our DFT code (96 atoms): 113 s on 8 vCPUs (AMD EPYC).", "one phase's r²SCAN+rVV10 relaxations in our DFT code as a clamped film, with starts and steps from PET-MAD (96 atoms): 175 s on 8 vCPUs (Intel Xeon).", "r²SCAN+rVV10 relaxations and responses to fields and strains, for 1 phase, in our DFT code (96 atoms): 1,319 s on 16 vCPUs (Intel Xeon Platinum 8488C).", "the phases relaxed again in r²SCAN, in our DFT code, with steps from PET-MAD (96 atoms): 252 s on 8 vCPUs (Intel Xeon).", "r²SCAN relaxations and responses to fields and strains, for 1 phase, in our DFT code (96 atoms): 651 s on 16 vCPUs (Intel Xeon).", "the phases relaxed again in PBEsol, in our DFT code, with steps from PET-MAD (96 atoms): 58 s on 8 vCPUs (Intel Xeon).", "PBEsol relaxations and responses to fields and strains, for 1 phase, in our DFT code (96 atoms): 887 s on 16 vCPUs (Intel Xeon).", "the phases relaxed again in LDA, in our DFT code, with steps from PET-MAD (96 atoms): 60 s on 8 vCPUs (Intel Xeon).", "LDA relaxations and responses to fields and strains, for 1 phase, in our DFT code (96 atoms): 199 s on 16 vCPUs (AMD EPYC).", "HSE06 single points in our DFT code, with a search for lower electronic states (96 atoms): 266 s on 16 vCPUs (Intel Xeon)."]}